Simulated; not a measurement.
{"formula": "Cm3CoAl3Ge2", "space_group": "P-62m", "property": "magnetic ground state among collinear orders", "method": {"name": "r²SCAN", "program": "dft", "known_error": "On compounds of Ce, Yb and the actinides in our tests, it told rightly whether a magnet has a net moment or is an antiferromagnet in 29 of 41, and gave moments to 30 of 43 that have no magnetic order."}, "notes": ["The moments are spins alone, and a site's is that within a sphere whose radius is about 0.4 of its atom's shortest bond.", "The values with spin–orbit coupling rest on a further run, with no atom moved and the spins started along c. All the others leave it out.", "The polarisation is averaged over about 0.1 eV.", "Moments that are too large can reverse the polarisation's sign, as they do in iron.", "Nearly all the compounds of Cm from which the hull is built are copies of like elements' compounds, so a missing competing phase is likelier than usual.", "r²SCAN puts the magnetic metals Cr, Fe and Co too low in energy beside many of their compounds, so one that has been made can seem unstable, most of all where that element is among its competing phases.", "In our tests r²SCAN made most magnetic metals' net moments too large, a few by over half. A weak moment can be several times too large, and even a large one may not be real."], "caution": "Some of these results are doubtful; see the notes after them.", "values": {"magnetic_order": "ferromagnetic", "kind_of_order_is_decided_in_this_method": false, "net_moment_μB_per_formula_unit": 21.86, "magnetisation_T": 1.42, "site_moments_μB": {"Cm": 6.75, "Co": 0.43, "Al": -0.03, "Ge": -0.09}, "spin_polarisation_at_fermi_level_percent": 53, "with_spin_orbit": {"sizes_of_spin_moments_μB": {"Cm": 6.57, "Co": 0.38}, "net_spin_moment_μB_per_formula_unit": 21.33}, "without_it_on_the_same_k_points": {"sizes_of_spin_moments_μB": {"Cm": 6.75, "Co": 0.38}, "net_spin_moment_μB_per_formula_unit": 21.83}, "list_of_orders": [{"order": "parallel spins", "energy_meV_per_magnetic_atom": 0}, {"order": "spins opposed in none of the Cm–Cm pairs at 3.70 Å, all at 4.22 Å and none at 4.88 Å", "energy_meV_per_magnetic_atom": 3.3}, {"order": "spins opposed in 2/3 of the Cm–Cm pairs at 3.70 Å, all at 4.22 Å and none at 4.88 Å", "energy_meV_per_magnetic_atom": 6.6}, {"order": "spins opposed in 2/3 of the Cm–Cm pairs at 3.70 Å, all at 4.22 Å and 2/3 at 4.88 Å", "energy_meV_per_magnetic_atom": 7.7}]}, "structure": {"cell": {"a": 7.001, "c": 4.217}, "sites": [["Cm", "3f", 0.4024, 0, 0], ["Co", "1a", 0, 0, 0], ["Al", "3g", 0.7765, 0, 0.5], ["Ge", "2d", "1/3", "2/3", 0.5]], "relaxed_in": "r²SCAN", "starting_structure": "a calculated one, made by putting other elements into a structure from the Materials Project or the Crystallography Open Database, with its cell estimated from like compounds, by learned potentials and a fit to DFT's volumes"}, "ground_state": {"method": "r²SCAN", "program": "dft", "energy_above_hull_meV_per_atom": 11}, "notes_on_the_results": {"notes": ["By their coarse meshes of k-points, the list's energies can be several meV off.", "The magnetic order is undecided, since the lowest states are too close to rank with confidence. One of them has opposed spins and no net moment, and the values are for another.", "This is the lowest state found from ten collinear starts. The list's distances and energies, per Cm, are from rougher runs with fewer k-points, on the structure relaxed from parallel spins. With the two compared states relaxed and with the full k-points, the best other state lies 3.2 meV per Cm higher. The list leaves out further states, from +12.7 up."]}}